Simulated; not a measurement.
{"formula": "Ag2(BF4)F2", "space_group": "Pmc2_1", "property": "relaxed structure and formation energy", "method": {"name": "r²SCAN", "program": "dft", "known_error": "On oxides and halides in our tests, it missed measured formation enthalpies by 0.07 eV per atom and volumes by 1% on average. Its competing phases and elements may have used any of our builds. Put on one zero, their energies agreed within 0.13 meV per atom in nine of ten, but about one magnetic run in fifty ended in another state."}, "notes": ["The hull is built from a list of measured and predicted phases of these elements, in the same method. Most of those were relaxed by a learned potential and then loosely by DFT, which in a few left the potential's cell as it was.", "In our tests the cohesive energies of 22 transition metals missed by 0.4 eV per atom on average, and a compound carries its elements' errors in proportion.", "A label such as Ag1 counts that element's sites, in the structure's order.", "The formation energy is relative to fcc Ag, α-rhombohedral B and F₂ molecules.", "Without a U, r²SCAN can turn an insulating oxide or halide with moments into a metal.", "r²SCAN can give a metal moments that are too large, or that the real one lacks, and can choose the wrong order."], "caution": "Some of these results are doubtful; see the notes after them.", "values": {"formation_energy_eV_per_atom": -2.085, "energy_above_hull_meV_per_atom": 38, "cohesive_energy_eV_per_atom": 4.0, "band_gap_eV": 0.0, "states_at_fermi_level_per_eV_per_atom": 0.22, "unenhanced_sommerfeld_coefficient_mJ_per_K2_per_mol_of_atoms": 0.51, "density_g_per_cm3": 4.25, "volume_Å3_per_atom": 14.79, "magnetic_order": "ferromagnetic", "kind_of_order_is_decided_in_this_method": false, "net_moment_μB_per_formula_unit": 1.0, "dimensions_of_bonding": 3, "is_polar": true, "nearest_neighbours_Å": {"B–F": 1.38, "Ag–F": 2.13}, "neighbours": {"Ag1": "7 F (5 at 2.13 to 2.47 and 2 at 2.85 Å)", "Ag2": "7 F at 2.13 to 2.64 Å", "B": "4 F (1 at 1.38, 1 at 1.40 and 2 at 1.42 Å)", "F1 and F2": "3 Ag at 2.13 to 2.30 Å", "F3 and F4": "1 B at 1.38 to 1.40 Å and 2 Ag at 2.64 to 2.85 Å", "F5": "1 B at 1.42 Å and 2 Ag at 2.47 and 2.55 Å"}, "shortest_distances_of_other_pairs_Å": {"Ag–Ag": 3.51}, "lowest_mixture_of_other_formulas": [{"formula": "AgBF4", "space_group": "Pnma", "share_of_atoms": 0.667, "formation_energy_eV_per_atom": -2.519, "structure_is_from": "the Materials Project"}, {"formula": "AgF2", "space_group": "Pbca", "share_of_atoms": 0.333, "formation_energy_eV_per_atom": -1.328, "structure_is_from": "the Materials Project"}], "energy_above_that_mixture_meV_per_atom": 38}, "structure": {"cell": {"a": 5.13, "b": 7.777, "c": 6.671}, "sites": [["Ag", "2a", 0, 0.129, 0], ["Ag", "2a", 0, 0.37, 0.4456], ["B", "2b", 0.5, 0.1906, 0.6124], ["F", "2a", 0, 0.1073, 0.3374], ["F", "2a", 0, 0.392, 0.1025], ["F", "2b", 0.5, 0.0162, 0.5738], ["F", "2b", 0.5, 0.2882, 0.436], ["F", "4c", 0.2755, 0.2374, 0.7239]], "relaxed_in": "r²SCAN", "before_relaxation": {"source": "a calculated one from the Alexandria database", "space_group": "P1", "cell": {"a": 5.274, "b": 6.872, "c": 7.807, "alpha": 89.18, "beta": 89.34, "gamma": 89.82}, "sites": [["Ag", "1a", 0, 0, 0], ["Ag", "1a", 0.0008, 0.9459, 0.5016], ["Ag", "1a", 0.9879, 0.4996, 0.7384], ["Ag", "1a", 0.9912, 0.4444, 0.2402], ["B", "1a", 0.4947, 0.6231, 0.0718], ["B", "1a", 0.4959, 0.1254, 0.6671], ["F", "1a", 0.2715, 0.2311, 0.6201], ["F", "1a", 0.2733, 0.7324, 0.1192], ["F", "1a", 0.4925, 0.4482, 0.1708], ["F", "1a", 0.4966, 0.0878, 0.8432], ["F", "1a", 0.4966, 0.587, 0.8964], ["F", "1a", 0.5008, 0.9514, 0.5714], ["F", "1a", 0.7141, 0.2372, 0.6168], ["F", "1a", 0.7157, 0.7304, 0.1181], ["F", "1a", 0.9908, 0.6102, 0.4743], ["F", "1a", 0.9922, 0.3349, 0.9762], ["F", "1a", 0.9991, 0.8332, 0.7653], ["F", "1a", 0.9996, 0.1071, 0.2635]]}}, "notes_on_the_results": {"notes": ["DFT reaches this structure both by itself and after a learned potential has taken the relaxation's first steps. No distortion of lower symmetry was looked for, except any that an order of spins or orbitals brings, so the crystal may be unstable against one.", "The states at the Fermi level are averaged over about 0.1 eV. Its bands overlap so little that this average may be what gives it most of them, so they and the Sommerfeld coefficient are only rough.", "Another state ties with parallel spins, which are shown by convention.", "The crystal's relaxation began in space group P1 with 18 atoms in the primitive cell, and ended within 0.03 Å of the higher symmetry of space group Pmc2_1.", "Through its 7 F, Ag1 shares edges with 2 Ag, and corners with 6 Ag and 4 B. Through its 7 F, Ag2 shares edges with 2 Ag and 2 B, and corners with 6 Ag. Through its 4 F, B shares edges with 2 Ag, and corners with 4 Ag.", "No other structure of this formula was found to lie lower.", "The magnetic order is undecided, since the lowest states are too close to rank with confidence.", "It has no gap, as the valence and conduction bands overlap, by at least 0.18 eV."]}, "run_times": {"relaxation_and_ground_state": ["The learned potential PET-MAD, first guess at the structure, which DFT may not use (18 atoms): 17 s on 4 vCPUs (AMD EPYC).", "r²SCAN single point, 22 runs: from 22 s (18 atoms, 36 k-points, spin-polarised) to 4.6 min (36 atoms, 56 k-points, spin-polarised, light settings) on 4 vCPUs, summing to 35 min.", "r²SCAN relaxation (18 atoms, 144 k-points, spin-polarised, 10 steps): 8 s on one H100 GPU.", "r²SCAN relaxation (18 atoms, 48 k-points, spin-polarised, 6 steps): 1.8 min on 4 vCPUs (Intel Xeon 6975P-C).", "r²SCAN relaxation, 5 runs: from 58 s (18 atoms, 320 k-points, spin-polarised, 2 steps) to 3.0 min (36 atoms, 72 k-points, spin-polarised, 9 steps) on 16 vCPUs (AMD EPYC), summing to 10 min.", "r²SCAN single point (18 atoms, 112 k-points, spin-polarised, light settings): 16 min on 4 vCPUs (Intel Xeon 6975P-C).", "r²SCAN single point with band energies, 2 runs (18 atoms, 360 k-points, spin-polarised): 91 s (bands at 45 k-points) and 92 s (bands at 427 k-points) on 16 vCPUs (AMD EPYC).", "r²SCAN single point with band energies, 3 runs (18 atoms, 360 k-points, spin-polarised): from 5 s to 5 s (both of those: bands at 15 k-points) on one H100 GPU, summing to 16 s.", "Together these used 7.2 vCPU-hours and 24 s of an H100."]}}